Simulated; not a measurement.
{"formula": "YAu2Zn", "space_group": "Pnma", "property": "plasma frequency and Fermi velocity", "method": {"name": "r²SCAN", "program": "The DFT code and BoltzTraP2 26.3.1", "known_error": "In our tests on 28 metals, its plasma frequencies missed the measured ones by 13% in the median and were mostly too high, most of all in the magnets Fe and FeSn, at 1.7 and 2.6 times the measured."}, "notes": ["BoltzTraP2 interpolated the bands from 1995 irreducible k-points. The sums over the Fermi surface are at 300 K, without spin–orbit coupling. The plasma frequency is Drude's, unscreened. All electrons are taken to have one mean free path λ, which isn't calculated. Correlations that make electrons heavier are left out."], "values": {"plasma_frequency_eV": 4.15, "rms_fermi_velocity_1e5_m_per_s": 4.83, "resistivity_times_mean_free_path_1e-16_ohm_m2": 14.7, "lowest_plasma_frequency_eV": 2.97, "highest_plasma_frequency_eV": 4.77, "resistivity_times_mean_free_path_along_best_axis_1e-16_ohm_m2": 11.3, "resistivity_times_mean_free_path_along_worst_axis_1e-16_ohm_m2": 25.7}, "structure": {"cell": {"a": 7.251, "b": 4.361, "c": 10.005}, "sites": [["Y", "4c", 0.2316, 0.25, 0.1743], ["Au", "4c", 0.064, 0.25, 0.8552], ["Au", "4c", 0.2404, 0.25, 0.471], ["Zn", "4c", 0.4376, 0.25, 0.8875]], "relaxed_in": "r²SCAN", "starting_structure": "a calculated one from the Alexandria database"}, "ground_state": {"method": "r²SCAN", "program": "dft", "energy_above_hull_meV_per_atom": 31, "magnetic_order": "none"}, "notes_on_the_results": {"notes": ["The plasma frequency is 4.77 eV along b, 4.48 along a and 2.97 along c, with a root mean square of 4.15. On their own k-mesh, these sums have 0.56 states per eV and atom at the Fermi level.", "The resistivity times λ is 11.3 × 10⁻¹⁶ Ω m² along b, 13.1 along a and 25.7 along c, with a harmonic mean of 14.7."]}, "run_times": {"this_property": ["r²SCAN single point with band energies, 12 runs (16 atoms, 144 k-points): from 19 s (bands at 320 k-points) to 78 s (bands at 665 k-points) on 16 vCPUs, summing to 9.8 min.", "BoltzTraP2, band interpolation and Boltzmann transport, 5 runs (16 atoms): from 3 s (11 bands, 54 irreducible k-points) to 21 s (12 bands, 1,995 irreducible k-points) on 4 vCPUs (AMD EPYC), summing to 35 s.", "Together these used 2.7 vCPU-hours."]}}